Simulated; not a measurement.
{"formula": "Li3LuBr6", "space_group": "C2/c", "property": "refractive index and optical absorption", "method": {"name": "r²SCAN+rVV10 by independent particles, moved to HSE06's gap, without excitons, local fields, phonons or spin–orbit coupling", "program": "dft", "known_error": "In our tests on 54 crystals with direct gaps over 1.2 eV, it missed the refractive index measured below the gap by 3% on average, while Abbe numbers were about a quarter too high, and absorption near the edge was often only half the measured."}, "notes": ["The onsets rest on HSE06's gap, which is too narrow in such halides, and leave out excitons, which lower a real edge and so take back part of that error. In our tests on five, that gap lay from 1.5 eV under the measured edge of absorption to 0.3 above it.", "Coordinates of k are in the reciprocal axes of the conventional cell.", "The remaining notes are on the crystal's structure and ground state.", "The gap of a halide in r²SCAN+rVV10 is typically 25 to 35% too narrow, by our tests."], "values": {"refractive_index_at_long_wavelengths": 1.85, "electronic_permittivity": 3.44, "refractive_index_at_589_nm": 1.89, "refractive_index_at_589_nm_by_polarisation": {"perpendicular to the ab plane": 1.88, "along a": 1.89, "along b": 1.9}, "birefringence_at_long_wavelengths": 0.013, "birefringence_at_589_nm": 0.014, "abbe_number": 35, "onset_of_direct_absorption_at_1_per_μm_eV": 5.9, "onset_above_band_gap_eV": 0.25, "onset_of_direct_absorption_at_10_per_μm_eV": 6.13, "direct_absorption_at_589_nm_per_μm": 0, "efficiency_of_an_ideal_solar_cell_0.5_μm_thick_by_direct_absorption_percent": 0.0}, "structure": {"cell": {"a": 6.755, "b": 11.667, "c": 12.876, "beta": 100.05}, "sites": [["Li", "4e", 0, 0.586, 0.25], ["Li", "8f", 0.243, 0.4191, 0.4998], ["Lu", "4c", 0.25, 0.25, 0], ["Br", "8f", 0.1238, 0.2542, 0.6219], ["Br", "8f", 0.1244, 0.4168, 0.1232], ["Br", "8f", 0.1314, 0.0812, 0.1227]], "relaxed_in": "r²SCAN+rVV10", "starting_structure": "a guess, made by putting other elements into another crystal's structure, and relaxing or resizing it with learned potentials"}, "ground_state": {"method": "r²SCAN+rVV10", "program": "dft", "energy_above_hull_meV_per_atom": 3, "magnetic_order": "none"}, "notes_on_the_results": {"notes": ["Every transition is moved up by 0.78 eV, which makes the least direct gap 5.76 eV, as in HSE06. The band gap in HSE06 is 5.66 eV, and without phonons nothing is absorbed between the two.", "The transition across r²SCAN+rVV10's least direct gap, at the zone-boundary point k = (0, 1, 0), is forbidden or nearly so: its Kane energy 2|p|²/m is under 0.01 eV. The first transition at that point whose mean Kane energy is 1 eV or more lies 0.66 eV higher.", "Some polarisation reaches 1 per μm at 5.83 eV, and at 5.99 eV all of them do, a spread of 0.16 eV. The first polarisation lies at 30° from c and the last along b, 90° apart.", "Up to 13 eV, the mean ε₂, smoothed by 0.1 eV, has peaks of 5.5 at 6.8 eV, 6.6 at 9.2 eV and 4.8 at 10.9 eV.", "Spin–orbit coupling, which is left out, narrows the band gap by 0.19 eV, but hardly changes the least direct one."]}, "run_times": {"this_property": ["HSE06 single point with band energies (20 atoms, 12 k-points, bands at 4 k-points): 20 s on 16 vCPUs (Intel Xeon).", "r²SCAN+rVV10 single point with independent-particle optics (20 atoms, 45 k-points, 177 bands, k·p interpolation between the k-points): 72 s on 16 vCPUs (Intel Xeon).", "r²SCAN+rVV10 single point with independent-particle optics (20 atoms, 45 k-points, 1 k-point for the optics, 62 empty bands): 20 s on 16 vCPUs (Intel Xeon).", "Together these used 30 vCPU-minutes."]}}